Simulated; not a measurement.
{"material": "amorphous Hf₀.₈Zr₀.₂O₁.₂₂N₀.₅₂ on GaN", "family": "amorphous insulators on GaN and silicon carbide", "design": {"channel": "GaN", "host": "Hf", "guest": "Zr", "share": 0.2, "nitrogen": 0.3}, "what": "one periodic stack of amorphous Hf₀.₈Zr₀.₂O₁.₂₂N₀.₅₂ and GaN(0001), with two interfaces", "formula": "Ga120Hf32Zr8H18N144O53", "method": "Quenched from the melt with the learned potential PET-MAD, and partly relaxed in r²SCAN with the channel's inner planes held. The barriers use this stack's line-up, HSE06 edges for the channel, and dielectric-dependent PBE0 edges for the vibrating glass. The channel is two mirrored halves, whose backs are capped with hydrogen and face each other across a gap.", "check_against_measurements": {"summary": "Barriers for holes were compared with 18 photoemission values from three groups, mostly of simple oxides on GaN. A change of insulator within one group's values was 0.63 eV off, against 1.03 eV for predicting no change, but among the metal oxides alone it was hardly better than predicting no change. Barriers for electrons failed the same check (1.6 eV off, no better than no change), and oxynitrides, the interface's own dipole and the other properties are unchecked.", "properties": {"barrier for holes": {"bar": "missed, with an error in a change of 0.63 eV, where 0.5 was allowed and predicting no change gives 1.03", "least_change_taken_as_resolved": "0.65 eV"}}, "failed": {"barrier for electrons": "an error in a change of 1.63 eV, against a bar of 0.50 and 1.60 for predicting no change"}}, "known_limit": "Against 12 measured cases on GaN and SiC, ten of this method's conduction edges were within about 0.8 eV, as often high as low. MgO's was about 3 eV too low, and that of an oxide of Al and Ti 1.5 eV too high. So a change in the barrier for electrons between insulators was no better than predicting none.", "caveats": ["By our own rule, a cell is partly crystallised if its cations' strongest Bragg peak is over half a perfect crystal's. Glassy ones have 0.15 to 0.4 of it, and some lie between.", "The hybrid's gaps of these glasses can miss those of real films by about 2 eV either way. Silica's is 9.9 eV against a measured 8.9 (Afanas'ev and Stesmans, 2000), and MgO's barriers on GaN are 2.3 eV for holes and 0.1 for electrons, against a measured 1.2 and 2.8 (Supardan and colleagues, 2019)."], "against_photoemission": "This very pair wasn't compared. In the check's HfO₂ on GaN, the barrier for holes is 0.31 eV above the median of 2 series of measurements (whose values span 1.3 eV). Nitrogen moves the valence edge, and this design may miss by another amount.", "quench_ps": 13.8, "partly_crystallised": false, "strongest_bragg_peak_of_the_cations": 0.31, "barriers_ev": {"electrons": 1.103, "holes": 0.063}, "r2scan_gap_at_one_k_point_ev": 1.959, "largest_force_left_ev_angstrom": 0.074, "structure_from_learned_potential": {"lattice_angstrom": [[9.567, 5.524, 0.0], [-9.567, 5.524, 0.0], [0.0, 0.0, 44.693]], "sites_fractional": [["Ga", 0.9974, 0.5017, 0.6242], ["Ga", 0.1676, 0.8386, 0.6272], ["Ga", 0.9979, 0.0003, 0.6296], ["Ga", 0.1664, 0.3345, 0.6271], ["Ga", 0.3328, 0.6672, 0.6273], ["Ga", 0.3336, 0.1713, 0.6252], ["Ga", 0.4983, 0.5033, 0.6285], ["Ga", 0.6641, 0.8346, 0.6276], ["Ga", 0.5009, 0.0022, 0.6251], ["Ga", 0.6687, 0.3395, 0.6274], ["Ga", 0.8322, 0.6709, 0.6287], ["Ga", 0.8336, 0.1697, 0.6274], ["N", 0.1661, 0.6698, 0.6129], ["N", 0.3349, 0.0046, 0.6126], ["N", 0.163, 0.165, 0.6134], ["N", 0.3317, 0.4997, 0.6129], ["N", 0.4995, 0.8346, 0.6127], ["N", 0.5016, 0.338, 0.6134], ["N", 0.6654, 0.6695, 0.6138], ["N", 0.8319, 0.0017, 0.6143], ["N", 0.6688, 0.172, 0.6135], ["N", 0.8326, 0.5064, 0.6127], ["N", 0.9987, 0.8361, 0.6142], ["N", 0.9995, 0.3342, 0.6132], ["Ga", 0.1673, 0.6676, 0.5693], ["Ga", 0.3332, 0.0002, 0.569], ["Ga", 0.1655, 0.1659, 0.5695], ["Ga", 0.3334, 0.4998, 0.5695], ["Ga", 0.5001, 0.833, 0.5692], ["Ga", 0.5006, 0.3345, 0.5695], ["Ga", 0.6665, 0.6668, 0.5699], ["Ga", 0.8333, 0.9999, 0.57], ["Ga", 0.6675, 0.168, 0.5694], ["Ga", 0.833, 0.5014, 0.5691], ["Ga", 0.9995, 0.8336, 0.5701], ["Ga", 0.0002, 0.333, 0.5692], ["N", 0.0, 0.5, 0.5554], ["N", 0.1667, 0.8333, 0.5554], ["N", 0.0, 0.0, 0.5554], ["N", 0.1667, 0.3333, 0.5554], ["N", 0.3333, 0.6667, 0.5554], ["N", 0.3333, 0.1667, 0.5554], ["N", 0.5, 0.5, 0.5554], ["N", 0.6667, 0.8333, 0.5554], ["N", 0.5, 0.0, 0.5554], ["N", 0.6667, 0.3333, 0.5554], ["N", 0.8333, 0.6667, 0.5554], ["N", 0.8333, 0.1667, 0.5554], ["Ga", 0.0, 0.5, 0.5116], ["Ga", 0.1667, 0.8333, 0.5116], ["Ga", 0.0, 0.0, 0.5116], ["Ga", 0.1667, 0.3333, 0.5116], ["Ga", 0.3333, 0.6667, 0.5116], ["Ga", 0.3333, 0.1667, 0.5116], ["Ga", 0.5, 0.5, 0.5116], ["Ga", 0.6667, 0.8333, 0.5116], ["Ga", 0.5, 0.0, 0.5116], ["Ga", 0.6667, 0.3333, 0.5116], ["Ga", 0.8333, 0.6667, 0.5116], ["Ga", 0.8333, 0.1667, 0.5116], ["N", 0.1667, 0.6667, 0.4972], ["N", 0.3333, 1.0, 0.4972], ["N", 0.1667, 0.1667, 0.4972], ["N", 0.3333, 0.5, 0.4972], ["N", 0.5, 0.8333, 0.4972], ["N", 0.5, 0.3333, 0.4972], ["N", 0.6667, 0.6667, 0.4972], ["N", 0.8333, 1.0, 0.4972], ["N", 0.6667, 0.1667, 0.4972], ["N", 0.8333, 0.5, 0.4972], ["N", 0.0, 0.8333, 0.4972], ["N", 1.0, 0.3333, 0.4972], ["Ga", 0.1667, 0.6667, 0.4535], ["Ga", 0.3333, 1.0, 0.4535], ["Ga", 0.1667, 0.1667, 0.4535], ["Ga", 0.3333, 0.5, 0.4535], ["Ga", 0.5, 0.8333, 0.4535], ["Ga", 0.5, 0.3333, 0.4535], ["Ga", 0.6667, 0.6667, 0.4535], ["Ga", 0.8333, 1.0, 0.4535], ["Ga", 0.6667, 0.1667, 0.4535], ["Ga", 0.8333, 0.5, 0.4535], ["Ga", 0.0, 0.8333, 0.4535], ["Ga", 1.0, 0.3333, 0.4535], ["N", 0.0, 0.5, 0.4391], ["N", 0.1667, 0.8333, 0.4391], ["N", 0.0, 0.0, 0.4391], ["N", 0.1667, 0.3333, 0.4391], ["N", 0.3333, 0.6667, 0.4391], ["N", 0.3333, 0.1667, 0.4391], ["N", 0.5, 0.5, 0.4391], ["N", 0.6667, 0.8333, 0.4391], ["N", 0.5, 0.0, 0.4391], ["N", 0.6667, 0.3333, 0.4391], ["N", 0.8333, 0.6667, 0.4391], ["N", 0.8333, 0.1667, 0.4391], ["Ga", 0.0, 0.5, 0.3953], ["Ga", 0.1667, 0.8333, 0.3953], ["Ga", 0.0, 0.0, 0.3953], ["Ga", 0.1667, 0.3333, 0.3953], ["Ga", 0.3333, 0.6667, 0.3953], ["Ga", 0.3333, 0.1667, 0.3953], ["Ga", 0.5, 0.5, 0.3953], ["Ga", 0.6667, 0.8333, 0.3953], ["Ga", 0.5, 0.0, 0.3953], ["Ga", 0.6667, 0.3333, 0.3953], ["Ga", 0.8333, 0.6667, 0.3953], ["Ga", 0.8333, 0.1667, 0.3953], ["N", 0.1667, 0.6667, 0.381], ["N", 0.3333, 1.0, 0.381], ["N", 0.1667, 0.1667, 0.381], ["N", 0.3333, 0.5, 0.381], ["N", 0.5, 0.8333, 0.381], ["N", 0.5, 0.3333, 0.381], ["N", 0.6667, 0.6667, 0.381], ["N", 0.8333, 1.0, 0.381], ["N", 0.6667, 0.1667, 0.381], ["N", 0.8333, 0.5, 0.381], ["N", 0.0, 0.8333, 0.381], ["N", 1.0, 0.3333, 0.381], ["H", 0.3333, 1.0, 0.3582], ["H", 0.1667, 0.1667, 0.3582], ["H", 0.3333, 0.5, 0.3582], ["H", 0.5, 0.8333, 0.3582], ["H", 0.6667, 0.6667, 0.3582], ["H", 0.6667, 0.1667, 0.3582], ["H", 0.8333, 0.5, 0.3582], ["H", 0.0, 0.8333, 0.3582], ["H", 1.0, 0.3333, 0.3582], ["Ga", 0.9994, 0.4974, 0.9984], ["Ga", 0.1689, 0.834, 0.0014], ["Ga", 0.9969, 0.993, 0.998], ["Ga", 0.1649, 0.3311, 0.9983], ["Ga", 0.3326, 0.6634, 0.0023], ["Ga", 0.3372, 0.1677, 0.9984], ["Ga", 0.5029, 0.5029, 0.9995], ["Ga", 0.6669, 0.8338, 0.0024], ["Ga", 0.5041, 0.0023, 0.0026], ["Ga", 0.6663, 0.3319, 0.9971], ["Ga", 0.8355, 0.6671, 0.9996], ["Ga", 0.8378, 0.1688, 0.0005], ["N", 0.1648, 0.6626, 0.0145], ["N", 0.3373, 0.004, 0.0147], ["N", 0.1671, 0.1644, 0.0126], ["N", 0.3329, 0.496, 0.014], ["N", 0.4988, 0.8316, 0.0155], ["N", 0.5016, 0.3353, 0.013], ["N", 0.6688, 0.667, 0.0144], ["N", 0.8354, 0.0007, 0.0143], ["N", 0.671, 0.1699, 0.0141], ["N", 0.8323, 0.4982, 0.0125], ["N", 0.0001, 0.831, 0.015], ["N", 0.0027, 0.3336, 0.0143], ["Ga", 0.1656, 0.6656, 0.0582], ["Ga", 0.3336, 0.0012, 0.0583], ["Ga", 0.1667, 0.1662, 0.057], ["Ga", 0.3331, 0.4986, 0.058], ["Ga", 0.4999, 0.833, 0.059], ["Ga", 0.5004, 0.3333, 0.0573], ["Ga", 0.6671, 0.6662, 0.0582], ["Ga", 0.8347, 0.0007, 0.0581], ["Ga", 0.668, 0.1681, 0.058], ["Ga", 0.8332, 0.4995, 0.0571], ["Ga", 0.9997, 0.8332, 0.0582], ["Ga", 0.001, 0.3339, 0.0579], ["N", 0.0, 0.5, 0.0724], ["N", 0.1667, 0.8333, 0.0724], ["N", 0.0, 0.0, 0.0724], ["N", 0.1667, 0.3333, 0.0724], ["N", 0.3333, 0.6667, 0.0724], ["N", 0.3333, 0.1667, 0.0724], ["N", 0.5, 0.5, 0.0724], ["N", 0.6667, 0.8333, 0.0724], ["N", 0.5, 0.0, 0.0724], ["N", 0.6667, 0.3333, 0.0724], ["N", 0.8333, 0.6667, 0.0724], ["N", 0.8333, 0.1667, 0.0724], ["Ga", 0.0, 0.5, 0.1162], ["Ga", 0.1667, 0.8333, 0.1162], ["Ga", 0.0, 0.0, 0.1162], ["Ga", 0.1667, 0.3333, 0.1162], ["Ga", 0.3333, 0.6667, 0.1162], ["Ga", 0.3333, 0.1667, 0.1162], ["Ga", 0.5, 0.5, 0.1162], ["Ga", 0.6667, 0.8333, 0.1162], ["Ga", 0.5, 0.0, 0.1162], ["Ga", 0.6667, 0.3333, 0.1162], ["Ga", 0.8333, 0.6667, 0.1162], ["Ga", 0.8333, 0.1667, 0.1162], ["N", 0.1667, 0.6667, 0.1305], ["N", 0.3333, 1.0, 0.1305], ["N", 0.1667, 0.1667, 0.1305], ["N", 0.3333, 0.5, 0.1305], ["N", 0.5, 0.8333, 0.1305], ["N", 0.5, 0.3333, 0.1305], ["N", 0.6667, 0.6667, 0.1305], ["N", 0.8333, 1.0, 0.1305], ["N", 0.6667, 0.1667, 0.1305], ["N", 0.8333, 0.5, 0.1305], ["N", 0.0, 0.8333, 0.1305], ["N", 1.0, 0.3333, 0.1305], ["Ga", 0.1667, 0.6667, 0.1743], ["Ga", 0.3333, 1.0, 0.1743], ["Ga", 0.1667, 0.1667, 0.1743], ["Ga", 0.3333, 0.5, 0.1743], ["Ga", 0.5, 0.8333, 0.1743], ["Ga", 0.5, 0.3333, 0.1743], ["Ga", 0.6667, 0.6667, 0.1743], ["Ga", 0.8333, 1.0, 0.1743], ["Ga", 0.6667, 0.1667, 0.1743], ["Ga", 0.8333, 0.5, 0.1743], ["Ga", 0.0, 0.8333, 0.1743], ["Ga", 1.0, 0.3333, 0.1743], ["N", 0.0, 0.5, 0.1887], ["N", 0.1667, 0.8333, 0.1887], ["N", 0.0, 0.0, 0.1887], ["N", 0.1667, 0.3333, 0.1887], ["N", 0.3333, 0.6667, 0.1887], ["N", 0.3333, 0.1667, 0.1887], ["N", 0.5, 0.5, 0.1887], ["N", 0.6667, 0.8333, 0.1887], ["N", 0.5, 0.0, 0.1887], ["N", 0.6667, 0.3333, 0.1887], ["N", 0.8333, 0.6667, 0.1887], ["N", 0.8333, 0.1667, 0.1887], ["Ga", 0.0, 0.5, 0.2324], ["Ga", 0.1667, 0.8333, 0.2324], ["Ga", 0.0, 0.0, 0.2324], ["Ga", 0.1667, 0.3333, 0.2324], ["Ga", 0.3333, 0.6667, 0.2324], ["Ga", 0.3333, 0.1667, 0.2324], ["Ga", 0.5, 0.5, 0.2324], ["Ga", 0.6667, 0.8333, 0.2324], ["Ga", 0.5, 0.0, 0.2324], ["Ga", 0.6667, 0.3333, 0.2324], ["Ga", 0.8333, 0.6667, 0.2324], ["Ga", 0.8333, 0.1667, 0.2324], ["N", 0.1667, 0.6667, 0.2468], ["N", 0.3333, 1.0, 0.2468], ["N", 0.1667, 0.1667, 0.2468], ["N", 0.3333, 0.5, 0.2468], ["N", 0.5, 0.8333, 0.2468], ["N", 0.5, 0.3333, 0.2468], ["N", 0.6667, 0.6667, 0.2468], ["N", 0.8333, 1.0, 0.2468], ["N", 0.6667, 0.1667, 0.2468], ["N", 0.8333, 0.5, 0.2468], ["N", 0.0, 0.8333, 0.2468], ["N", 1.0, 0.3333, 0.2468], ["H", 0.3333, 1.0, 0.2696], ["H", 0.1667, 0.1667, 0.2696], ["H", 0.3333, 0.5, 0.2696], ["H", 0.5, 0.8333, 0.2696], ["H", 0.6667, 0.6667, 0.2696], ["H", 0.6667, 0.1667, 0.2696], ["H", 0.8333, 0.5, 0.2696], ["H", 0.0, 0.8333, 0.2696], ["H", 1.0, 0.3333, 0.2696], ["O", 0.1141, 0.982, 0.9029], ["O", 0.5153, 0.9916, 0.9608], ["O", 0.8206, 0.0019, 0.7169], ["Hf", 0.5312, 0.0884, 0.8098], ["Hf", 0.7587, 0.2216, 0.8659], ["Hf", 0.1349, 0.6234, 0.8759], ["N", 0.4301, 0.8693, 0.7912], ["N", 0.3369, 0.3547, 0.7755], ["Hf", 0.5157, 0.5323, 0.7558], ["O", 0.9466, 0.7901, 0.7306], ["N", 0.583, 0.0354, 0.851], ["N", 0.6332, 0.5222, 0.7907], ["Hf", 0.4814, 0.6738, 0.6961], ["Hf", 0.1006, 0.8935, 0.8187], ["N", 0.362, 0.7641, 0.8565], ["N", 0.64, 0.3034, 0.823], ["O", 0.7015, 0.3732, 0.6681], ["Hf", 0.7869, 0.5101, 0.8177], ["O", 0.9981, 0.6432, 0.9074], ["N", 0.1843, 0.8366, 0.9601], ["O", 0.0734, 0.1766, 0.8976], ["O", 0.6981, 0.5557, 0.8548], ["O", 0.9735, 0.9932, 0.6716], ["N", 0.4952, 0.5036, 0.671], ["Hf", 0.9476, 0.0851, 0.8115], ["O", 0.6635, 0.1821, 0.7126], ["O", 0.663, 0.3068, 0.8915], ["Hf", 0.1546, 0.1487, 0.9381], ["Hf", 0.0062, 0.1681, 0.6974], ["Hf", 0.9734, 0.646, 0.7511], ["O", 0.8912, 0.7427, 0.8131], ["O", 0.8152, 0.6789, 0.6706], ["N", 0.1396, 0.6661, 0.7288], ["Zr", 0.815, 0.5218, 0.8895], ["N", 0.1624, 0.3309, 0.9544], ["O", 0.8396, 0.169, 0.9581], ["Hf", 0.4713, 0.3372, 0.8087], ["Hf", 0.6143, 0.9202, 0.7671], ["Hf", 0.1618, 0.6661, 0.6846], ["N", 0.6512, 0.6629, 0.7206], ["O", 0.9289, 0.4014, 0.8909], ["O", 0.9009, 0.2287, 0.8339], ["Hf", 0.9195, 0.9633, 0.8848], ["Zr", 0.3446, 0.0154, 0.6887], ["Hf", 0.8373, 0.8266, 0.702], ["N", 0.1681, 0.2041, 0.725], ["N", 0.0565, 0.0341, 0.8455], ["N", 0.4995, 0.3478, 0.7241], ["O", 0.8353, 0.6841, 0.9571], ["O", 0.5106, 0.5369, 0.9577], ["N", 0.3282, 0.6609, 0.6691], ["O", 0.3855, 0.1281, 0.8923], ["O", 0.5085, 0.0108, 0.6671], ["Zr", 0.3395, 0.3312, 0.6946], ["Zr", 0.8523, 0.357, 0.6968], ["O", 0.6365, 0.3116, 0.9564], ["O", 0.3284, 0.0518, 0.8321], ["Hf", 0.6865, 0.7015, 0.9327], ["N", 0.7987, 0.4594, 0.7282], ["N", 0.3162, 0.0055, 0.7336], ["O", 0.375, 0.3418, 0.847], ["O", 0.4992, 0.6463, 0.9032], ["Zr", 0.2371, 0.1643, 0.872], ["Zr", 0.9864, 0.3395, 0.9289], ["O", 0.9176, 0.4988, 0.7868], ["Hf", 0.0296, 0.4233, 0.8094], ["Zr", 0.5696, 0.8409, 0.8703], ["Hf", 0.6506, 0.0022, 0.696], ["Hf", 0.6628, 0.502, 0.6965], ["O", 0.1916, 0.519, 0.9075], ["O", 0.0307, 0.2614, 0.7849], ["O", 0.1593, 0.3021, 0.6683], ["O", 0.3497, 0.5073, 0.724], ["Hf", 0.2963, 0.8295, 0.7541], ["Zr", 0.3592, 0.6689, 0.8159], ["O", 0.8037, 0.1367, 0.9003], ["O", 0.243, 0.8119, 0.9026], ["O", 0.3587, 0.3519, 0.9051], ["O", 0.6667, 0.8416, 0.9604], ["Hf", 0.1795, 0.3885, 0.7545], ["N", 0.2039, 0.5441, 0.782], ["N", 0.1858, 0.8485, 0.6694], ["O", 0.1065, 0.046, 0.787], ["O", 0.1305, 0.7995, 0.7799], ["O", 0.1478, 0.8014, 0.8509], ["O", 0.931, 0.5309, 0.8483], ["O", 0.6329, 0.5055, 0.9102], ["O", 0.7232, 0.8835, 0.9072], ["Hf", 0.3294, 0.5011, 0.9337], ["O", 0.3427, 0.1848, 0.9551], ["O", 0.6516, 0.8387, 0.6706], ["N", 0.0028, 0.9787, 0.9558], ["O", 0.0036, 0.3321, 0.7197], ["O", 0.1701, 0.5158, 0.8411], ["Hf", 0.2584, 0.1419, 0.7573], ["O", 0.9933, 0.5008, 0.6665], ["Hf", 0.6266, 0.2671, 0.7485], ["Hf", 0.3424, 0.8305, 0.9406], ["Hf", 0.5133, 0.2909, 0.9237], ["O", 0.5078, 0.9279, 0.9068], ["O", 0.3385, 0.1756, 0.6679], ["Hf", 0.5112, 0.5153, 0.8725], ["O", 0.3388, 0.6633, 0.9593], ["O", 0.8527, 0.7613, 0.9001], ["O", 0.5316, 0.6964, 0.7807], ["O", 0.8364, 0.1754, 0.6703], ["O", 0.9815, 0.4643, 0.9576], ["O", 0.4477, 0.1864, 0.7792], ["N", 0.5238, 0.6596, 0.8406], ["Hf", 0.3606, 0.945, 0.8688], ["Hf", 0.0292, 0.8151, 0.9331], ["N", 0.6579, 0.1242, 0.7727], ["Hf", 0.6831, 0.0084, 0.9354], ["Hf", 0.7043, 0.7467, 0.8128], ["N", 0.7836, 0.9315, 0.7897], ["O", 0.776, 0.9011, 0.8494], ["N", 0.5051, 0.8551, 0.7245]]}, "structure_after_r2scan": {"lattice_angstrom": [[9.567, 5.524, 0.0], [-9.567, 5.524, 0.0], [0.0, 0.0, 44.693]], "sites_fractional": [["Ga", 0.9976, 0.4994, 0.6248], ["Ga", 0.1683, 0.8365, 0.6281], ["Ga", 0.9982, 0.9975, 0.6299], ["Ga", 0.1667, 0.3316, 0.6277], ["Ga", 0.3333, 0.664, 0.6279], ["Ga", 0.3338, 0.1687, 0.6255], ["Ga", 0.4988, 0.5002, 0.6292], ["Ga", 0.6644, 0.8317, 0.628], ["Ga", 0.5012, 0.9997, 0.6255], ["Ga", 0.6693, 0.3367, 0.6278], ["Ga", 0.8324, 0.6682, 0.6291], ["Ga", 0.834, 0.1671, 0.6278], ["N", 0.1665, 0.6675, 0.6132], ["N", 0.3353, 0.0022, 0.6127], ["N", 0.1634, 0.1626, 0.6134], ["N", 0.3321, 0.4968, 0.6131], ["N", 0.4998, 0.8323, 0.613], ["N", 0.5023, 0.3353, 0.6135], ["N", 0.6659, 0.6671, 0.6139], ["N", 0.8323, 0.9993, 0.6144], ["N", 0.6693, 0.1695, 0.6136], ["N", 0.8332, 0.504, 0.6128], ["N", 0.9993, 0.8336, 0.6144], ["N", 0.0, 0.3322, 0.6134], ["Ga", 0.1674, 0.6674, 0.5697], ["Ga", 0.3333, 0.0, 0.5693], ["Ga", 0.1655, 0.1657, 0.5698], ["Ga", 0.3334, 0.4995, 0.5699], ["Ga", 0.5001, 0.8327, 0.5695], ["Ga", 0.5008, 0.3344, 0.5698], ["Ga", 0.6665, 0.6666, 0.5702], ["Ga", 0.8333, 0.9997, 0.5703], ["Ga", 0.6674, 0.1677, 0.5697], ["Ga", 0.833, 0.5012, 0.5695], ["Ga", 0.9996, 0.8334, 0.5704], ["Ga", 0.0003, 0.3329, 0.5695], ["N", 0.0, 0.5, 0.5554], ["N", 0.1667, 0.8333, 0.5554], ["N", 0.0, 0.0, 0.5554], ["N", 0.1667, 0.3333, 0.5554], ["N", 0.3333, 0.6667, 0.5554], ["N", 0.3333, 0.1667, 0.5554], ["N", 0.5, 0.5, 0.5554], ["N", 0.6667, 0.8333, 0.5554], ["N", 0.5, 0.0, 0.5554], ["N", 0.6667, 0.3333, 0.5554], ["N", 0.8333, 0.6667, 0.5554], ["N", 0.8333, 0.1667, 0.5554], ["Ga", 0.0, 0.5, 0.5116], ["Ga", 0.1667, 0.8333, 0.5116], ["Ga", 0.0, 0.0, 0.5116], ["Ga", 0.1667, 0.3333, 0.5116], ["Ga", 0.3333, 0.6667, 0.5116], ["Ga", 0.3333, 0.1667, 0.5116], ["Ga", 0.5, 0.5, 0.5116], ["Ga", 0.6667, 0.8333, 0.5116], ["Ga", 0.5, 0.0, 0.5116], ["Ga", 0.6667, 0.3333, 0.5116], ["Ga", 0.8333, 0.6667, 0.5116], ["Ga", 0.8333, 0.1667, 0.5116], ["N", 0.1667, 0.6667, 0.4972], ["N", 0.3333, 1.0, 0.4972], ["N", 0.1667, 0.1667, 0.4972], ["N", 0.3333, 0.5, 0.4972], ["N", 0.5, 0.8333, 0.4972], ["N", 0.5, 0.3333, 0.4972], ["N", 0.6667, 0.6667, 0.4972], ["N", 0.8333, 1.0, 0.4972], ["N", 0.6667, 0.1667, 0.4972], ["N", 0.8333, 0.5, 0.4972], ["N", 0.0, 0.8333, 0.4972], ["N", 1.0, 0.3333, 0.4972], ["Ga", 0.1667, 0.6667, 0.4535], ["Ga", 0.3333, 1.0, 0.4535], ["Ga", 0.1667, 0.1667, 0.4535], ["Ga", 0.3333, 0.5, 0.4535], ["Ga", 0.5, 0.8333, 0.4535], ["Ga", 0.5, 0.3333, 0.4535], ["Ga", 0.6667, 0.6667, 0.4535], ["Ga", 0.8333, 1.0, 0.4535], ["Ga", 0.6667, 0.1667, 0.4535], ["Ga", 0.8333, 0.5, 0.4535], ["Ga", 0.0, 0.8333, 0.4535], ["Ga", 1.0, 0.3333, 0.4535], ["N", 0.0, 0.5, 0.4391], ["N", 0.1667, 0.8333, 0.4391], ["N", 0.0, 0.0, 0.4391], ["N", 0.1667, 0.3333, 0.4391], ["N", 0.3333, 0.6667, 0.4391], ["N", 0.3333, 0.1667, 0.4391], ["N", 0.5, 0.5, 0.4391], ["N", 0.6667, 0.8333, 0.4391], ["N", 0.5, 0.0, 0.4391], ["N", 0.6667, 0.3333, 0.4391], ["N", 0.8333, 0.6667, 0.4391], ["N", 0.8333, 0.1667, 0.4391], ["Ga", 0.0, 0.5, 0.3953], ["Ga", 0.1667, 0.8333, 0.3953], ["Ga", 0.0, 0.0, 0.3953], ["Ga", 0.1667, 0.3333, 0.3953], ["Ga", 0.3333, 0.6667, 0.3953], ["Ga", 0.3333, 0.1667, 0.3953], ["Ga", 0.5, 0.5, 0.3953], ["Ga", 0.6667, 0.8333, 0.3953], ["Ga", 0.5, 0.0, 0.3953], ["Ga", 0.6667, 0.3333, 0.3953], ["Ga", 0.8333, 0.6667, 0.3953], ["Ga", 0.8333, 0.1667, 0.3953], ["N", 0.1667, 0.6667, 0.381], ["N", 0.3333, 1.0, 0.381], ["N", 0.1667, 0.1667, 0.381], ["N", 0.3333, 0.5, 0.381], ["N", 0.5, 0.8333, 0.381], ["N", 0.5, 0.3333, 0.381], ["N", 0.6667, 0.6667, 0.381], ["N", 0.8333, 1.0, 0.381], ["N", 0.6667, 0.1667, 0.381], ["N", 0.8333, 0.5, 0.381], ["N", 0.0, 0.8333, 0.381], ["N", 1.0, 0.3333, 0.381], ["H", 0.3333, 1.0, 0.3582], ["H", 0.1667, 0.1667, 0.3582], ["H", 0.3333, 0.5, 0.3582], ["H", 0.5, 0.8333, 0.3582], ["H", 0.6667, 0.6667, 0.3582], ["H", 0.6667, 0.1667, 0.3582], ["H", 0.8333, 0.5, 0.3582], ["H", 0.0, 0.8333, 0.3582], ["H", 1.0, 0.3333, 0.3582], ["Ga", 0.9982, 0.497, 0.9985], ["Ga", 0.1678, 0.8344, 0.0019], ["Ga", 0.9965, 0.9935, 0.9983], ["Ga", 0.1636, 0.3316, 0.9983], ["Ga", 0.3319, 0.6641, 0.0024], ["Ga", 0.3365, 0.1692, 0.9987], ["Ga", 0.5023, 0.5039, 0.9996], ["Ga", 0.6659, 0.8344, 0.0024], ["Ga", 0.5022, 0.0026, 0.0026], ["Ga", 0.6652, 0.3325, 0.9974], ["Ga", 0.835, 0.6682, 0.9995], ["Ga", 0.8368, 0.1689, 0.0008], ["N", 0.164, 0.6624, 0.0148], ["N", 0.3366, 0.0053, 0.015], ["N", 0.1666, 0.1654, 0.0129], ["N", 0.3323, 0.4969, 0.0141], ["N", 0.498, 0.8323, 0.0157], ["N", 0.5012, 0.3364, 0.0134], ["N", 0.6684, 0.6679, 0.0145], ["N", 0.8345, 0.001, 0.0146], ["N", 0.6698, 0.1703, 0.0143], ["N", 0.8317, 0.499, 0.0127], ["N", 0.9991, 0.8313, 0.0153], ["N", 0.0017, 0.3338, 0.0146], ["Ga", 0.1654, 0.6654, 0.0582], ["Ga", 0.3336, 0.0014, 0.0583], ["Ga", 0.1666, 0.1665, 0.057], ["Ga", 0.3329, 0.4985, 0.0579], ["Ga", 0.4997, 0.8331, 0.0589], ["Ga", 0.5002, 0.3335, 0.0573], ["Ga", 0.6672, 0.6663, 0.0581], ["Ga", 0.8346, 0.0007, 0.0581], ["Ga", 0.6677, 0.1682, 0.058], ["Ga", 0.833, 0.4997, 0.057], ["Ga", 0.9994, 0.8332, 0.0582], ["Ga", 0.0009, 0.3338, 0.0579], ["N", 0.0, 0.5, 0.0724], ["N", 0.1667, 0.8333, 0.0724], ["N", 0.0, 0.0, 0.0724], ["N", 0.1667, 0.3333, 0.0724], ["N", 0.3333, 0.6667, 0.0724], ["N", 0.3333, 0.1667, 0.0724], ["N", 0.5, 0.5, 0.0724], ["N", 0.6667, 0.8333, 0.0724], ["N", 0.5, 0.0, 0.0724], ["N", 0.6667, 0.3333, 0.0724], ["N", 0.8333, 0.6667, 0.0724], ["N", 0.8333, 0.1667, 0.0724], ["Ga", 0.0, 0.5, 0.1162], ["Ga", 0.1667, 0.8333, 0.1162], ["Ga", 0.0, 0.0, 0.1162], ["Ga", 0.1667, 0.3333, 0.1162], ["Ga", 0.3333, 0.6667, 0.1162], ["Ga", 0.3333, 0.1667, 0.1162], ["Ga", 0.5, 0.5, 0.1162], ["Ga", 0.6667, 0.8333, 0.1162], ["Ga", 0.5, 0.0, 0.1162], ["Ga", 0.6667, 0.3333, 0.1162], ["Ga", 0.8333, 0.6667, 0.1162], ["Ga", 0.8333, 0.1667, 0.1162], ["N", 0.1667, 0.6667, 0.1305], ["N", 0.3333, 1.0, 0.1305], ["N", 0.1667, 0.1667, 0.1305], ["N", 0.3333, 0.5, 0.1305], ["N", 0.5, 0.8333, 0.1305], ["N", 0.5, 0.3333, 0.1305], ["N", 0.6667, 0.6667, 0.1305], ["N", 0.8333, 1.0, 0.1305], ["N", 0.6667, 0.1667, 0.1305], ["N", 0.8333, 0.5, 0.1305], ["N", 0.0, 0.8333, 0.1305], ["N", 1.0, 0.3333, 0.1305], ["Ga", 0.1667, 0.6667, 0.1743], ["Ga", 0.3333, 1.0, 0.1743], ["Ga", 0.1667, 0.1667, 0.1743], ["Ga", 0.3333, 0.5, 0.1743], ["Ga", 0.5, 0.8333, 0.1743], ["Ga", 0.5, 0.3333, 0.1743], ["Ga", 0.6667, 0.6667, 0.1743], ["Ga", 0.8333, 1.0, 0.1743], ["Ga", 0.6667, 0.1667, 0.1743], ["Ga", 0.8333, 0.5, 0.1743], ["Ga", 0.0, 0.8333, 0.1743], ["Ga", 1.0, 0.3333, 0.1743], ["N", 0.0, 0.5, 0.1887], ["N", 0.1667, 0.8333, 0.1887], ["N", 0.0, 0.0, 0.1887], ["N", 0.1667, 0.3333, 0.1887], ["N", 0.3333, 0.6667, 0.1887], ["N", 0.3333, 0.1667, 0.1887], ["N", 0.5, 0.5, 0.1887], ["N", 0.6667, 0.8333, 0.1887], ["N", 0.5, 0.0, 0.1887], ["N", 0.6667, 0.3333, 0.1887], ["N", 0.8333, 0.6667, 0.1887], ["N", 0.8333, 0.1667, 0.1887], ["Ga", 0.0, 0.5, 0.2324], ["Ga", 0.1667, 0.8333, 0.2324], ["Ga", 0.0, 0.0, 0.2324], ["Ga", 0.1667, 0.3333, 0.2324], ["Ga", 0.3333, 0.6667, 0.2324], ["Ga", 0.3333, 0.1667, 0.2324], ["Ga", 0.5, 0.5, 0.2324], ["Ga", 0.6667, 0.8333, 0.2324], ["Ga", 0.5, 0.0, 0.2324], ["Ga", 0.6667, 0.3333, 0.2324], ["Ga", 0.8333, 0.6667, 0.2324], ["Ga", 0.8333, 0.1667, 0.2324], ["N", 0.1667, 0.6667, 0.2468], ["N", 0.3333, 1.0, 0.2468], ["N", 0.1667, 0.1667, 0.2468], ["N", 0.3333, 0.5, 0.2468], ["N", 0.5, 0.8333, 0.2468], ["N", 0.5, 0.3333, 0.2468], ["N", 0.6667, 0.6667, 0.2468], ["N", 0.8333, 1.0, 0.2468], ["N", 0.6667, 0.1667, 0.2468], ["N", 0.8333, 0.5, 0.2468], ["N", 0.0, 0.8333, 0.2468], ["N", 1.0, 0.3333, 0.2468], ["H", 0.3333, 1.0, 0.2696], ["H", 0.1667, 0.1667, 0.2696], ["H", 0.3333, 0.5, 0.2696], ["H", 0.5, 0.8333, 0.2696], ["H", 0.6667, 0.6667, 0.2696], ["H", 0.6667, 0.1667, 0.2696], ["H", 0.8333, 0.5, 0.2696], ["H", 0.0, 0.8333, 0.2696], ["H", 1.0, 0.3333, 0.2696], ["O", 0.1138, 0.9848, 0.9034], ["O", 0.5102, 0.989, 0.9612], ["O", 0.821, 0.9951, 0.7172], ["Hf", 0.53, 0.0822, 0.8101], ["Hf", 0.7539, 0.2234, 0.8656], ["Hf", 0.1292, 0.6217, 0.8767], ["N", 0.4321, 0.8651, 0.792], ["N", 0.3386, 0.3481, 0.7761], ["Hf", 0.5171, 0.53, 0.7569], ["O", 0.9484, 0.7824, 0.7308], ["N", 0.5804, 0.0329, 0.8522], ["N", 0.6299, 0.5152, 0.7919], ["Hf", 0.4808, 0.667, 0.6964], ["Hf", 0.0984, 0.8897, 0.8184], ["N", 0.3573, 0.7608, 0.8583], ["N", 0.6424, 0.2991, 0.825], ["O", 0.7023, 0.3671, 0.6685], ["Hf", 0.786, 0.5067, 0.8182], ["O", 0.9934, 0.6383, 0.9093], ["N", 0.184, 0.8365, 0.9609], ["O", 0.0673, 0.1757, 0.8979], ["O", 0.694, 0.5582, 0.8546], ["O", 0.9736, 0.9875, 0.6715], ["N", 0.496, 0.4988, 0.6715], ["Hf", 0.9458, 0.0819, 0.812], ["O", 0.6667, 0.175, 0.7128], ["O", 0.6627, 0.3108, 0.8924], ["Hf", 0.1536, 0.1485, 0.9381], ["Hf", 0.0064, 0.1614, 0.6977], ["Hf", 0.975, 0.6388, 0.7514], ["O", 0.8913, 0.7399, 0.8128], ["O", 0.8165, 0.6728, 0.6708], ["N", 0.142, 0.6599, 0.7292], ["Zr", 0.8126, 0.5244, 0.8897], ["N", 0.1604, 0.3303, 0.9547], ["O", 0.8371, 0.1664, 0.959], ["Hf", 0.4697, 0.3299, 0.8095], ["Hf", 0.6178, 0.916, 0.7672], ["Hf", 0.1621, 0.6613, 0.6849], ["N", 0.6531, 0.6569, 0.7211], ["O", 0.9304, 0.4037, 0.8904], ["O", 0.8991, 0.2254, 0.8344], ["Hf", 0.9191, 0.9616, 0.8845], ["Zr", 0.3467, 0.0134, 0.6893], ["Hf", 0.8386, 0.8199, 0.7025], ["N", 0.1686, 0.1969, 0.7251], ["N", 0.0558, 0.0327, 0.8457], ["N", 0.4983, 0.3374, 0.7237], ["O", 0.8352, 0.6871, 0.9576], ["O", 0.5092, 0.5373, 0.9581], ["N", 0.3277, 0.6538, 0.6696], ["O", 0.3824, 0.1283, 0.8931], ["O", 0.5092, 0.0066, 0.6672], ["Zr", 0.3392, 0.3259, 0.6949], ["Zr", 0.8533, 0.3506, 0.6972], ["O", 0.6338, 0.3132, 0.9569], ["O", 0.3282, 0.0529, 0.8324], ["Hf", 0.6861, 0.7039, 0.9328], ["N", 0.798, 0.4513, 0.7288], ["N", 0.3236, 0.0023, 0.7343], ["O", 0.3741, 0.3418, 0.8473], ["O", 0.4997, 0.6475, 0.9038], ["Zr", 0.2357, 0.1645, 0.8721], ["Zr", 0.9812, 0.3357, 0.9286], ["O", 0.9185, 0.4953, 0.7878], ["Hf", 0.0295, 0.4172, 0.8092], ["Zr", 0.5679, 0.8416, 0.8707], ["Hf", 0.6509, 0.9953, 0.6959], ["Hf", 0.6632, 0.4954, 0.697], ["O", 0.1904, 0.5217, 0.9082], ["O", 0.0337, 0.2573, 0.7855], ["O", 0.1583, 0.2964, 0.6685], ["O", 0.3512, 0.5021, 0.7246], ["Hf", 0.299, 0.8239, 0.7545], ["Zr", 0.3548, 0.6666, 0.8171], ["O", 0.7953, 0.1446, 0.902], ["O", 0.2344, 0.8147, 0.9037], ["O", 0.3562, 0.3523, 0.9058], ["O", 0.6643, 0.8415, 0.9609], ["Hf", 0.18, 0.3828, 0.7547], ["N", 0.2044, 0.5375, 0.7825], ["N", 0.188, 0.8451, 0.6701], ["O", 0.1087, 0.0426, 0.7871], ["O", 0.1335, 0.794, 0.7802], ["O", 0.1467, 0.8037, 0.8515], ["O", 0.9276, 0.5397, 0.8499], ["O", 0.6307, 0.5075, 0.9106], ["O", 0.7257, 0.889, 0.9076], ["Hf", 0.3276, 0.5014, 0.9338], ["O", 0.3415, 0.1886, 0.956], ["O", 0.6511, 0.8324, 0.6706], ["N", 0.0043, 0.9801, 0.9565], ["O", 0.0039, 0.3248, 0.7201], ["O", 0.1633, 0.5168, 0.8415], ["Hf", 0.2606, 0.1375, 0.7574], ["O", 0.9939, 0.4972, 0.667], ["Hf", 0.6236, 0.2572, 0.7481], ["Hf", 0.3387, 0.8272, 0.9405], ["Hf", 0.5125, 0.2943, 0.9239], ["O", 0.5027, 0.924, 0.9074], ["O", 0.3387, 0.1708, 0.6678], ["Hf", 0.5088, 0.5161, 0.8724], ["O", 0.3368, 0.6622, 0.96], ["O", 0.8521, 0.761, 0.9006], ["O", 0.534, 0.6934, 0.781], ["O", 0.8367, 0.1699, 0.6704], ["O", 0.9799, 0.4599, 0.9581], ["O", 0.4507, 0.1818, 0.7798], ["N", 0.5207, 0.6605, 0.8412], ["Hf", 0.3556, 0.943, 0.8693], ["Hf", 0.0326, 0.8155, 0.9328], ["N", 0.6575, 0.118, 0.7734], ["Hf", 0.6796, 0.0089, 0.9357], ["Hf", 0.7024, 0.7414, 0.8136], ["N", 0.783, 0.9264, 0.7906], ["O", 0.7741, 0.8971, 0.8499], ["N", 0.5062, 0.8491, 0.7245]]}, "definitions": "The barrier for holes is the channel's valence edge less the insulator's, and that for electrons is the insulator's conduction edge less the channel's. By our own rule, the glass's valence edge passes over one filled level for every 20 anions, which in oxides usually puts it 0.2 to 0.7 eV under the highest, and with nitrogen can put it further. Its conduction edge passes over up to as many empty levels that are spread over fewer than ten atoms.", "run_times": ["r²SCAN and HSE06 on the channel's crystal (4 atoms): 11 s on 16 vCPUs (Intel Xeon).", "melt, quench and vibrations of the glass with PET-MAD, 6 runs (96 atoms): 1,686 to 1,730 s each on 4 vCPUs (AMD EPYC).", "r²SCAN relaxation of the glass in the DFT code, 6 runs (96 atoms): 181 to 949 s each on 16 vCPUs (AMD EPYC, Intel Xeon).", "levels of the glass in the DFT code, once with HSE06 and twice with dielectric-dependent PBE0, 6 runs (96 atoms): 407 to 654 s each on 16 vCPUs (AMD EPYC, Intel Xeon).", "melt and quench of the insulator on the channel with PET-MAD, 10 runs (285 atoms): 857 to 1,638 s each on 16 vCPUs (AMD EPYC, Intel Xeon).", "r²SCAN relaxation of the stack in the DFT code, 10 runs (375 atoms): 457 to 1,540 s each on 16 vCPUs (Intel Xeon)."]}